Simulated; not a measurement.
{"formula": "CsPuBr5", "space_group": "P-1", "property": "band gap", "method": {"name": "HSE06, without phonons or spin–orbit coupling", "program": "dft", "known_error": "We have no test on such magnets, and in our tests on four magnetic dioxides of actinides HSE06 missed the measured gap by 0.3 eV on average."}, "notes": ["The least direct gap is taken within one spin.", "HSE06's band edges were sought on its k-mesh, at points where the ground state's bands lie at or near their edges, and where its own levels pointed to a narrower gap. So a place that symmetry doesn't fix is usually taken from those bands, and is only rough.", "HSE06 with spin–orbit coupling isn't set up here for magnets.", "Spin–orbit coupling, which is left out, splits a partly filled f shell, and may change this gap markedly.", "Coordinates of k are in the reciprocal axes of the conventional cell.", "The remaining notes are on the crystal's structure and ground state.", "A partly filled 5f shell has several states in r²SCAN, and a calculation can end in one that is up to 0.1 eV per atom above the lowest, with another gap and another ranking of the magnetic orders. An order of the 5f electrons can distort a crystal far more here than it really does: in our tests it strained a cubic one by 3.5%.", "r²SCAN puts the filled 5f levels of plutonium too high and the empty ones too low, so the real gap may be much wider than r²SCAN's, as it was by 1.5 to 2 eV in our tests of three dioxides.", "r²SCAN+rVV10 can choose the wrong magnetic order, or give one to a crystal that really has none."], "caution": "The crystal's structure or ground state is in some doubt; see the notes after the results.", "values": {"band_gap_eV": 1.91, "gap_type": "indirect", "valence_top_at": "near k = (0.33, 0, 0)", "conduction_bottom_at": "zone-boundary point k = (0, 0.5, 0)", "least_direct_gap_eV": 1.97, "least_direct_gap_at": "zone-boundary point k = (0.5, 0, 0.5)", "band_gap_with_spin_orbit_eV": null}, "structure": {"cell": {"a": 6.689, "b": 7.815, "c": 10.456, "alpha": 78.31, "beta": 79.74, "gamma": 71.55}, "sites": [["Cs", "2i", 0.2498, 0.4978, 0.75], ["Pu", "1a", 0, 0, 0], ["Pu", "1f", 0.5, 0, 0.5], ["Br", "2i", 0.2335, 0.1755, 0.0796], ["Br", "2i", 0.2495, 0.3399, 0.4157], ["Br", "2i", 0.2518, 0.9924, 0.7506], ["Br", "2i", 0.2528, 0.6611, 0.0836], ["Br", "2i", 0.2631, 0.8255, 0.4228]], "relaxed_in": "r²SCAN+rVV10", "starting_structure": "a calculated one from the Alexandria database"}, "ground_state": {"method": "r²SCAN+rVV10", "program": "dft", "energy_above_hull_meV_per_atom": 38, "band_gap_eV": 0.74, "band_gap_with_spin_orbit_eV": 0.63, "magnetic_order": "ferromagnetic", "kind_of_order_is_decided_in_this_method": false}, "notes_on_the_results": {"notes": ["Both edges belong to the majority spin.", "The remaining notes are on the crystal's structure and ground state.", "The crystal's relaxation began in space group C2/c with 14 atoms in the primitive cell, and didn't keep that symmetry.", "The ground state's moments on plutonium are the spins alone, without the orbital moments that spin–orbit coupling brings. The real moments on plutonium, and their order, may be quite different, or they may vanish.", "The magnetic order is undecided, since an order that lay near or below parallel spins in rougher runs has no final run on this structure.", "A run with spin–orbit coupling can settle in several states, so it was started both afresh and from the saved density of a run without the coupling. The start from the density gives the values with the coupling, since it ended 8 meV per Pu atom below the fresh start, which had a gap of 0.76 eV. These starts can't rule out a still lower state. Each run that read the density was on the DFT code, and its time includes a repeat of the run that saved it."]}, "run_times": {"this_property": ["HSE06 single point with band energies, 2 runs (14 atoms, 18 k-points, bands at 8 k-points, spin-polarised): 17 to 25 min each on 32 vCPUs (Intel Xeon).", "PBEsol+U single point, 2 runs (14 atoms, 8 k-points, spin-polarised): 44 to 93 s each on 4 vCPUs (Intel Xeon).", "PBEsol+U search for the lowest filling of the orbitals (14 atoms, 8 k-points, spin-polarised, light settings): 6.3 min on 4 vCPUs (Intel Xeon).", "Together these used 23 vCPU-hours."]}}